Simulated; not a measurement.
{"formula": "Sr2MgSb2", "space_group": "Cmc2_1", "property": "point defect", "of": {"defect": "Sr vacancy", "site": ["Sr", "4a", 0, 0.0293, 0]}, "method": {"name": "HSE06 supercell at one k-point, with the atoms held where r²SCAN+rVV10 left them after a search in PBEsol, and corrected for its size", "program": "VASP 6.6.1, with our DFT code for the band gap and the permittivities, and pydefect 0.10.1 for the correction"}, "notes": ["Charges from +2 to −2 were calculated, in a supercell of 50 atoms whose images lie 12.2 Å apart. There, at one mean-value k-point, away from Γ, VASP relaxed 25 defect structures with PBEsol, and then, with r²SCAN+rVV10, the best at each charge that the defect held. A relaxation stops, often at its first step in the second functional, once it is predicted to gain under 4 meV more in the first or 8 meV in the second, and that gain is counted. One that runs out of steps may have up to 50 meV left. The size correction (after Kumagai and Oba) uses a static permittivity of 13.9 to 14.4 by axis. Of two sites it is on the one that is lowest at a charge of −2, by 0.26 eV in PBEsol. Its other charges were started only there, and on another site its levels may differ.", "A shallow level's depth isn't the hybrid's own, since the model takes its mass and permittivity from the study in r²SCAN.", "The remaining notes are on the crystal's structure and ground state.", "Without spin–orbit coupling, a narrow gap in r²SCAN+rVV10 of a compound of Sb, Te, Hg or Tl can be too wide as well as too narrow.", "With spin–orbit coupling a gap in r²SCAN+rVV10 is usually too narrow, so it needn't be nearer the real one than the gap without."], "caution": "Some of these results are doubtful; see the notes after them.", "values": {"host_band_gap_eV": 1.36, "stable_charges": [2, -1, -2], "further_charges_may_be_stable": true, "transition_levels": [{"charges": "+2/-1", "above_valence_band_eV": 0.07, "below_conduction_band_eV": 1.3}, {"charges": "-1/-2", "above_valence_band_eV": 0.18, "below_conduction_band_eV": 1.18, "kind": "shallow acceptor"}]}, "structure": {"cell": {"a": 4.766, "b": 17.834, "c": 7.938}, "sites": [["Sr", "4a", 0, 0.0293, 0], ["Sr", "4a", 0, 0.2027, 0.3264], ["Mg", "4a", 0, 0.4051, 0.1545], ["Sb", "4a", 0, 0.1713, 0.7423], ["Sb", "4a", 0, 0.4364, 0.7891]], "relaxed_in": "r²SCAN+rVV10", "starting_structure": "a calculated one, made by putting other elements into a structure from the Materials Project or the Crystallography Open Database and relaxing it with the learned potential PET-OMat"}, "ground_state": {"method": "r²SCAN+rVV10", "program": "our DFT code", "energy_above_hull_meV_per_atom": 0, "magnetic_order": "none"}, "notes_on_the_results": {"notes": ["VASP then ran HSE06 on five of the defect's structures and on the perfect cell, with the atoms held. Those are the states that were stable in r²SCAN or might become so, and the hybrid hasn't tested any other charge. The valence-band top is the perfect cell's highest level, moved by r²SCAN's step from its k-point to the true top, and the gap of 1.4 eV is HSE06's by our DFT code. These values leave out spin–orbit coupling, which narrows the ground state's gap by 0.16 eV.", "As the Fermi level rises through the gap, the defect's charge goes from +2 to −1, then −2. (+2/−1) lies 0.07 eV above the valence-band top and 1.30 eV below the conduction-band bottom. It takes more than one electron at once (negative U), and there the charge +1 lies 0.36 eV higher and 0 lies 0.02 eV higher by a hydrogen-like estimate. (−1/−2) is shallow: no deeper state of its hole was found, and a hydrogen-like model with a calculated band mass of 0.68 free-electron masses binds it by roughly 0.18 eV.", "Counting from the valence-band top, the study from r²SCAN+rVV10's energies, in the same gap, has (0/−1) shallow, about 0.046 eV from the valence-band top by a hydrogen-like model; (−1/−2) shallow, about 0.18 eV from the valence-band top by a hydrogen-like model.", "At a charge of −2, its 5 nearest Sb (at first 3.26 to 3.36 Å away) move about 0.05 Å outwards, and its 4 nearest Mg (at first 3.48 to 3.82 Å away) move about 0.2 Å inwards. At a charge of +2, one Sb atom nearby moves 3.0 Å, into the empty site, and then has 2 Sb at 3.00 to 3.03 Å and 4 Mg at 3.34 to 3.58 Å.", "In HSE06 some of the charge is in a band at a charge of −1, so that state is left out.", "At a charge of 0 or above, the vacancy's holes can bond the anions around it in many ways. So further starting structures brought those anions together, or moved one towards the empty site. The most promising new structures, if any, were also relaxed in r²SCAN+rVV10, and count where it finds them clearly lower. A still lower one isn't ruled out. That near the valence-band top, and at so high a charge, (+2/−1) may not lie in the gap at all, given the error of the correction for the cell's size.", "These further numbers aren't settled. A state at a charge of −1 isn't counted, since some of the charge is in a band. If it is counted, then by HSE06's own states, at +2, +1, 0, −1 and −2, (+2/−1) lies 0.02 eV above the valence-band top, and (−1/−2) lies 0.32 eV above the valence-band top. The energy of so spread a hole depends on the cell. At its one k-point, the perfect crystal's highest filled level lies 0.13 eV below the valence-band top, and the hole gains up to 0.08 eV by exchange with itself.", "At a charge of +2 it has in effect become Sb on Sr's site beside a vacancy of Sb. No barrier to that change was calculated, so a plain vacancy may persist, with other levels. Only the nearest neighbours are listed, so longer bonds may be left out.", "A charge of 0 came out stable in r²SCAN, and here its energy is only an estimate, so the level that skips it may be false."], "on_the_method": {"known_error": "This sort of defect wasn't checked systematically, but donors' levels deeper than 0.1 eV were 0.3 eV from measured ones on average, and anion vacancies' 0.5 eV."}}, "run_times": {"this_property": ["Our DFT code, r²SCAN single point, 2 runs (10 atoms): 13 s (36 k-points) and 25 s (144 k-points) on 4 vCPUs (AMD EPYC).", "Our DFT code, r²SCAN single point with band energies, 3 runs (10 atoms, 36 k-points): from 17 s (bands at 11 k-points) to 43 s (bands at 62 k-points) on 4 vCPUs (AMD EPYC), summing to 80 s.", "Our DFT code, HSE06 single point with band energies (10 atoms, 48 k-points, bands at 2 k-points): 97 s on 16 vCPUs (Intel Xeon).", "Our DFT code, r²SCAN single point with band energies (10 atoms, 72 k-points, bands at 4 k-points): 14 s on 4 vCPUs (Intel Xeon).", "Our DFT code, r²SCAN DFPT Γ-point phonons, permittivity and Born charges with their ground state (10 atoms, 80 k-points, 270-point k-mesh for the density and further k-points of its own for the field's response): 3.3 min on 16 vCPUs (Intel Xeon).", "pydefect, finite-size charge corrections, 23 runs: 1 to 4 s each on 4 vCPUs, summing to 57 s.", "Its runs, timed or not, include those on the perfect crystal, and the semilocal search for the defect's structures."]}}